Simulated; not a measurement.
{"what": "The passage of one Al atom through monolayer 1H-MoS₂ with two neighbouring S vacancies in the upper face.", "series": ["Metals through monolayer 1H-MoS₂ with two neighbouring S vacancies in the upper face (the metal changes)", "Al through openings in monolayer 1H-MoS₂ (the opening changes)"], "method": "Plane-wave PAW DFT in our DFT code, with a smooth cutoff about 450 eV, Gaussian smearing of 0.01 eV, a dipole correction and a search for lower electronic states at each minimum and top. Structures, and every value that names no other method, are from r²SCAN+rVV10 on Γ alone, at its own lattice constant. The values of HSE06+rVV10, rev-vdW-DF2, RPBE are single points at those structures, and not their own minima or saddles. HSE06's rVV10 has our DFT code's own fitted damping. RPBE has no dispersion. VASP 6.6.1 repeated r²SCAN+rVV10's single points with its own PAW datasets, at 600 eV. Each value under energies includes the change that r²SCAN+rVV10 gave on a Γ-centred 3×3 k-mesh. The periodic cell is neutral, with one guest, and the sheet free-standing, with no substrate, metal film or field. Energies are static, with no zero-point or thermal terms, and with collinear spin and no spin–orbit coupling.", "search": "The learned potential PET-MAD-S 1.6 proposed the structures: it dropped the atom on up to ten spots of each face (or of one, where they're alike) and put it at 16 random places in the sheet, all within 2.3 Å of the defect's middle, and relaxed 14 ways through, of which 2 had their minima relaxed in DFT. The minima and tops given here were then relaxed in r²SCAN+rVV10, with every atom free and the cell fixed, the tops by a climbing elastic band. The atom was also dropped into the widest channel in r²SCAN+rVV10 itself. The path is the lowest over all those hops, which may be joined through copies by symmetry. Hops that looked far lower than the highest weren't climbed. No path was tried on which the atom stays behind in place of one of the sheet's, so a lower route may exist.", "lab_check": "The barriers are unchecked, as we found no measured one for a metal's passage through a known opening. Against related measurements, mostly on supported sheets or bulk crystals, r²SCAN+rVV10 missed two of our marks. Taking a top under the free atom's energy plus 0.3 eV as passable, it gave 4 of 5 reported outcomes (3 of them inferred with DFT's help), but not the only one that was blocked, Au at bilayer silica. For K on graphene it gave a binding 46% (0.46 eV) stronger, and a height just over 7% lower, than those on graphite, against marks of 25% and 7%. It met our marks on 6 bond lengths in graphene's holes (1.2% off on average; 4 are EXAFS fits of N-doped carbon powders) and on adatoms' sites and magnetism (5 of 6 right, but not Co's site).", "known_errors": "The search can miss a lower path or minimum. A second one, with other random starts and twice the effort, moved 5 of 58 random cases' barriers by over 0.1 eV: one down by 0.4 eV (53%), and four up by 8 to 14%. Another learned potential led DFT to a barrier over 0.1 eV lower in 2 of 27 (by 4 to 5%), and to such a deeper minimum in 1 of 28 (by 7% of its binding). Cells about twice as large moved 10 barriers by 0.05 eV on average (1.5% of their mean, but 45% of the smallest), and their binding energies by up to 7%, though the cases that depend most on the k-mesh weren't among them. In 4 cases VASP, on the same structures, differed by up to 0.02 eV in the barrier (at most 8%) and up to 0.13 eV in the binding energy (29% of that one).", "definitions": "A minimum counts if the guest has pulled none of the sheet's atoms from its place and lies within 3.1 Å of the defect's axis, or else only where no other was found. A landing is the lowest such one that an atom dropped from that side relaxed into, which can lie within the sheet, or at which the proposed paths stopped at over 2.1 Å from the middle on that side, if the way from there has the same top. A barrier is the path's top over that landing, so it leaves out the energy to get away again afterwards. The binding energy is the free atom's and the empty sheet's, less that of the deepest minimum that counts, which needn't lie on the path. A height is over the sheet's middle plane, as that lies about the atom. The solid metal is fcc Al.", "empty_sheet": {"cell": "Mo27S52", "unstrained_lattice_constant_A": 3.172, "faces_are_alike": false, "widest_straight_channel_radius_to_the_nuclei_A": 1.65, "cell_moment_muB": {"r²SCAN+rVV10": 0.0, "HSE06+rVV10": 0.0, "rev-vdW-DF2": 0.0, "RPBE": 0.0, "r²SCAN+rVV10 in VASP": 0.0}, "highest_filled_and_lowest_empty_level_from_the_upper_vacuum_eV": {"r²SCAN+rVV10": [-6.02, -4.98], "HSE06+rVV10": [-6.29, -4.82]}, "about": "This is the lowest form that was found from starts near the plain cut. One whose atoms have hopped to other sites could be lower.", "largest_move_as_the_opening_relaxed_A": 0.29}, "free_atom_moment_muB": {"r²SCAN+rVV10": 1.0, "HSE06+rVV10": 1.0, "rev-vdW-DF2": 1.0, "RPBE": 1.0, "r²SCAN+rVV10 in VASP": 1.0}, "energies": {"barrier_from_above_eV": {"r²SCAN+rVV10": 2.78, "HSE06+rVV10": 2.65, "rev-vdW-DF2": 2.88, "RPBE": 2.85, "r²SCAN+rVV10 in VASP": 2.77}, "barrier_from_below_eV": {"r²SCAN+rVV10": 2.32, "HSE06+rVV10": 2.11, "rev-vdW-DF2": 2.61, "RPBE": 2.65, "r²SCAN+rVV10 in VASP": 2.32}, "binding_energy_eV": {"r²SCAN+rVV10": 2.95, "HSE06+rVV10": 3.16, "rev-vdW-DF2": 2.68, "RPBE": 2.16, "r²SCAN+rVV10 in VASP": 2.95}, "top_over_the_free_atom_eV": {"r²SCAN+rVV10": -0.18, "HSE06+rVV10": -0.5, "rev-vdW-DF2": 0.2, "RPBE": 0.68, "r²SCAN+rVV10 in VASP": -0.19}, "deepest_minimum_over_the_solid_metal_eV": {"r²SCAN+rVV10": 0.78}, "top_over_the_solid_metal_eV": {"r²SCAN+rVV10": 3.56}, "deepest_minimum_over_an_adatom_on_the_perfect_sheet_eV": {"r²SCAN+rVV10": -1.38, "HSE06+rVV10": -1.48, "rev-vdW-DF2": -1.18, "RPBE": -1.17}, "top_over_an_adatom_on_the_perfect_sheet_eV": {"r²SCAN+rVV10": 1.4, "HSE06+rVV10": 1.18, "rev-vdW-DF2": 1.69, "RPBE": 1.68}}, "agreement": {"barrier_from_above": "The 4 functionals span 0.23 eV (8% of r²SCAN+rVV10's value), and agree on the sign.", "binding_energy": "The 4 functionals span 1.00 eV (34% of r²SCAN+rVV10's value), and agree on the sign.", "top_over_the_free_atom": "The 4 functionals span 1.18 eV (656% of r²SCAN+rVV10's value), and differ in sign."}, "rates": {"about": "log₁₀ of the passages a second of an atom at the upper landing, by Arrhenius's law with an assumed, and not calculated, attempt frequency of 10¹³ per second. It leaves out getting away on the far side, and the atom's leaving by easier ways.", "at_100_C": {"r²SCAN+rVV10": -24.5, "HSE06+rVV10": -22.8, "rev-vdW-DF2": -25.9, "RPBE": -25.5, "spread_in_decades": 3.1}, "at_400_C": {"r²SCAN+rVV10": -7.8, "HSE06+rVV10": -6.8, "rev-vdW-DF2": -8.6, "RPBE": -8.3, "spread_in_decades": 1.7}}, "landing_from_above": {"height_A": 2.04, "nearest_neighbours_A": {"S": [2.3], "Mo": [2.52, 2.91, 2.92]}, "guest_hirshfeld_moment_muB": 0.45, "guest_bader_charge_e": 0.96, "largest_move_of_a_sheet_atom_A": 0.29, "cell_moment_muB": {"r²SCAN+rVV10": 1.0, "HSE06+rVV10": 1.0, "rev-vdW-DF2": 1.0, "RPBE": 1.0, "r²SCAN+rVV10 in VASP": 1.0}, "highest_filled_and_lowest_empty_level_from_the_upper_vacuum_eV": {"r²SCAN+rVV10": [-5.33, -4.86], "HSE06+rVV10": [-5.59, -4.79]}}, "landing_from_below": {"height_A": -3.29, "nearest_neighbours_A": {"S": [2.53, 2.53, 2.57], "Mo": [3.24]}, "guest_hirshfeld_moment_muB": 0.0, "guest_bader_charge_e": 1.03, "largest_move_of_a_sheet_atom_A": 0.09, "cell_moment_muB": {"r²SCAN+rVV10": 1.0, "HSE06+rVV10": 1.0, "rev-vdW-DF2": 1.0, "RPBE": 1.0, "r²SCAN+rVV10 in VASP": 1.0}, "highest_filled_and_lowest_empty_level_from_the_upper_vacuum_eV": {"r²SCAN+rVV10": [-5.38, -4.98], "HSE06+rVV10": [-5.69, -4.83]}}, "top_of_the_path": {"height_A": -0.51, "nearest_neighbours_A": {"S": [2.12, 2.31], "Mo": [2.37, 2.48, 2.63]}, "guest_hirshfeld_moment_muB": 0.04, "guest_bader_charge_e": 1.88, "sheet_bonds_opened": ["Mo–S from 2.35 to 4.34 Å"], "sheet_bonds_made": ["Mo–S from 3.99 to 2.75 Å"], "largest_move_of_a_sheet_atom_A": 1.35, "cell_moment_muB": {"r²SCAN+rVV10": 1.0, "HSE06+rVV10": 1.0, "rev-vdW-DF2": 1.0, "RPBE": 1.0, "r²SCAN+rVV10 in VASP": 1.0}, "highest_filled_and_lowest_empty_level_from_the_upper_vacuum_eV": {"r²SCAN+rVV10": [-5.49, -4.95], "HSE06+rVV10": [-5.85, -4.85]}, "energy_of_bending_the_sheet_alone_eV": 4.86}, "path": {"about": "From above to below, in r²SCAN+rVV10, without the finer mesh. Energies count from the landing from above, and the images' include the smearing's entropy.", "steps": [{"minimum_eV": 0.0, "height_A": 2.04, "nearest_neighbours_A": {"S": [2.3], "Mo": [2.52, 2.91, 2.92]}}, {"hop": "climbed", "top_eV": 2.77, "images_height_A": [2.04, 2.04, 1.96, 1.27, 0.87, 0.08, -0.51, -1.27, -1.83], "images_eV": [0.0, 0.11, 0.19, 1.37, 2.62, 2.61, 2.77, 2.48, 2.15], "images_cell_moment_muB": [1.0, 1.0, 1.0, 1.0, 1.0, 1.0, 1.0, 1.0, 1.0]}, {"minimum_eV": 2.15, "height_A": -1.83, "nearest_neighbours_A": {"S": [2.08, 2.22, 2.31], "Mo": [2.4]}}, {"hop": "climbed", "top_eV": 2.3, "images_height_A": [-1.83, -2.24, -2.7, -2.98, -3.29], "images_eV": [2.15, 2.3, 1.84, 0.89, 0.46], "images_cell_moment_muB": [1.0, 1.0, 1.0, 1.0, 1.0]}, {"minimum_eV": 0.46, "height_A": -3.29, "nearest_neighbours_A": {"S": [2.53, 2.53, 2.57], "Mo": [3.24]}}], "crosses_this_far_from_the_axis_A": 1.3}, "structures": {"about": "Cartesian positions in Å, from r²SCAN+rVV10, of the guest and of 24 of the sheet's atoms about its way.", "cell": [[14.276, 8.242, 0.0], [-14.276, 8.242, 0.0], [0.0, 0.0, 17.0]], "empty": ["Mo 2.29 -0.49 -0.14", "S 3.82 -1.36 1.50", "S 3.97 -1.36 -1.61", "S -3.85 1.38 1.53", "S -3.96 1.39 -1.58", "Mo -0.72 -0.41 -0.17", "S 0.77 -1.40 -1.71", "Mo -2.32 2.27 -0.09", "S -0.82 1.36 -1.71", "S -2.33 4.05 1.52", "S -2.41 4.12 -1.60", "Mo 0.72 2.22 -0.14", "S 2.13 1.23 1.49", "S 2.38 1.37 -1.64", "Mo -0.80 5.00 -0.04", "S 0.73 3.99 1.50", "S 0.81 4.11 -1.61", "Mo -2.32 -3.16 -0.01", "S -0.73 -4.03 1.53", "S -0.78 -4.13 -1.58", "Mo 0.80 -3.15 -0.09", "Mo -3.89 -0.43 -0.01", "S -2.17 -1.25 1.49", "S -2.34 -1.35 -1.62"], "landing_from_above": ["Al 0.39 0.24 1.97", "Mo 2.34 -0.38 -0.11", "S 3.86 -1.34 1.51", "S 3.96 -1.36 -1.59", "S -3.90 1.35 1.54", "S -3.97 1.39 -1.58", "Mo -0.83 -0.47 -0.12", "S 0.78 -1.35 -1.62", "Mo -2.36 2.24 -0.05", "S -0.78 1.36 -1.62", "S -2.34 4.03 1.54", "S -2.39 4.10 -1.57", "Mo 0.84 2.21 -0.11", "S 2.37 1.36 1.61", "S 2.45 1.41 -1.62", "Mo -0.80 4.99 -0.01", "S 0.77 4.00 1.50", "S 0.80 4.11 -1.59", "Mo -2.36 -3.19 -0.03", "S -0.78 -4.05 1.54", "S -0.77 -4.13 -1.58", "Mo 0.76 -3.16 -0.05", "Mo -3.94 -0.45 -0.03", "S -2.34 -1.35 1.51", "S -2.41 -1.39 -1.65"], "landing_from_below": ["Al -0.79 -0.46 -3.44", "Mo 2.31 -0.42 -0.17", "S 3.81 -1.34 1.48", "S 3.99 -1.36 -1.61", "S -3.86 1.37 1.53", "S -3.99 1.40 -1.59", "Mo -0.77 -0.45 -0.20", "S 0.81 -1.39 -1.72", "Mo -2.35 2.24 -0.10", "S -0.80 1.40 -1.72", "S -2.33 4.01 1.52", "S -2.41 4.12 -1.59", "Mo 0.79 2.22 -0.17", "S 2.19 1.27 1.49", "S 2.44 1.41 -1.67", "Mo -0.80 4.99 -0.03", "S 0.75 3.97 1.48", "S 0.82 4.14 -1.61", "Mo -2.32 -3.18 -0.03", "S -0.74 -4.03 1.53", "S -0.79 -4.16 -1.59", "Mo 0.76 -3.16 -0.10", "Mo -3.91 -0.43 -0.03", "S -2.18 -1.26 1.48", "S -2.39 -1.38 -1.66"], "top_of_the_path": ["Al -1.07 0.48 -0.54", "Mo 2.33 -0.48 -0.16", "S 3.81 -1.38 1.47", "S 3.98 -1.37 -1.63", "S -3.85 1.51 1.49", "S -4.04 1.40 -1.62", "Mo -0.34 -1.49 0.56", "S 0.80 -1.53 -1.57", "Mo -2.44 2.52 -0.23", "S -0.86 1.87 -2.14", "S -2.36 4.15 1.48", "S -2.48 4.34 -1.69", "Mo 0.72 2.39 -0.26", "S 2.13 1.32 1.42", "S 2.38 1.39 -1.67", "Mo -0.82 5.09 -0.08", "S 0.70 4.05 1.45", "S 0.83 4.26 -1.67", "Mo -2.43 -3.29 0.12", "S -0.67 -4.02 1.58", "S -0.86 -4.23 -1.57", "Mo 0.95 -3.44 -0.19", "Mo -3.92 -0.36 0.05", "S -2.42 -1.40 1.74", "S -2.17 -1.41 -1.30"]}, "run_times": ["relaxation with r²SCAN+rVV10 in our DFT code (3 atoms): 6 s on 8 vCPUs (AMD EPYC).", "starting structures, relaxed by the learned potential PET-MAD-S 1.6 (79 atoms): 52 s on 4 vCPUs (AMD EPYC).", "r²SCAN+rVV10 relaxations in our DFT code, with searches for lower electronic states, 28 runs (79 to 80 atoms): 93 to 876 s each on 16 vCPUs (AMD EPYC).", "a search for resting places and paths, by the learned potential PET-MAD-S 1.6 (80 atoms): 1,261 s on 8 vCPUs (Intel Xeon).", "r²SCAN+rVV10 climbing elastic band in our DFT code, with a search for lower electronic states at its top, 4 runs (80 atoms): 1,270 to 2,545 s each on 16 vCPUs (AMD EPYC, Intel Xeon).", "single points in our DFT code, with searches for lower electronic states, by r²SCAN+rVV10, rev-vdW-DF2, RPBE, 5 runs (1 to 80 atoms): 148 to 1,224 s each on 16 vCPUs (AMD EPYC, Intel Xeon).", "HSE06+rVV10 single point in our DFT code, started from r²SCAN+rVV10's, with searches for lower electronic states, 5 runs (1 to 80 atoms): 21 to 68 s each on one H200.", "single points in our DFT code, with searches for lower electronic states, by r²SCAN+rVV10 (79 atoms): 438 s on 16 vCPUs (AMD EPYC).", "r²SCAN+rVV10 relaxation of the solid metal in our DFT code (1 atoms): 6 s on 8 vCPUs (AMD EPYC)."]}